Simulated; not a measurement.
{"formula": "BaMg6Zn3", "space_group": "P2_1/m", "property": "Bader charges", "method": {"name": "r²SCAN, with Bader's analysis of the density", "program": "our DFT code", "known_error": "In our tests on over 100 crystals, our DFT code's and VASP's mean charges of an element differed by 0.01 e in the median, and by about 0.3 e at most, in perchlorates, where our DFT code's match a calculation with all the electrons."}, "notes": ["Sites are numbered by element in the order of the structure's list, and are given only where an element's atoms differ by 0.05 e or more.", "A Bader charge is not an oxidation state: in a salt it's usually smaller, and in an alloy it also counts how the atoms share the space.", "Our own script averages the atoms' charges, and gives any maximum of the density on a bond between two like atoms of a non-metal or metalloid to those atoms.", "Electrons between the atoms, as in an electride, count as an atom's unless the density has a maximum there."], "values": {"mean_charges_e": {"Ba": 1.11, "Mg": 1.11, "Zn": -2.59}, "charges_of_unlike_sites_e": {"Mg1": 1.11, "Mg2": 1.12, "Mg3": 1.12, "Mg4": 1.06, "Mg5": 0.9, "Mg6": 1.35, "Zn1": -1.34, "Zn2": -2.84, "Zn3": -3.59}, "mean_basin_volumes_Å3": {"Ba": 29.8, "Mg": 12.0, "Zn": 43.2}}, "structure": {"cell": {"a": 8.423, "b": 4.616, "c": 12.085, "beta": 99.87}, "sites": [["Ba", "2e", 0.0608, 0.25, 0.2357], ["Mg", "2e", 0.1083, 0.25, 0.5664], ["Mg", "2e", 0.3349, 0.25, 0.864], ["Mg", "2e", 0.4, 0.25, 0.4678], ["Mg", "2e", 0.5914, 0.25, 0.7187], ["Mg", "2e", 0.6589, 0.25, 0.3211], ["Mg", "2e", 0.7236, 0.25, 0.9772], ["Zn", "2e", 0.0663, 0.25, 0.9687], ["Zn", "2e", 0.441, 0.25, 0.1214], ["Zn", "2e", 0.7809, 0.25, 0.5486]], "relaxed_in": "r²SCAN", "starting_structure": "a calculated one from the Alexandria database"}, "ground_state": {"method": "r²SCAN", "program": "our DFT code", "energy_above_hull_meV_per_atom": 51, "magnetic_order": "none"}, "run_times": {"this_property": ["Our DFT code, r²SCAN single point with Bader charges (20 atoms, 192 k-points): 38 s on 16 vCPUs (AMD EPYC)."]}}